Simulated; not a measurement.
{"formula": "Cs2MnSiSe4", "space_group": "Fddd", "property": "relaxed structure and formation energy", "method": {"name": "r²SCAN+rVV10", "program": "dft"}, "notes": ["A learned potential took the relaxation's first steps, and DFT finished it. No distortion of lower symmetry was looked for, except any that an order of spins or orbitals brings, so the crystal may be unstable against one.", "The hull is built from a list of measured and predicted phases of these elements, in the same method. Most of those were relaxed by a learned potential and then loosely by DFT, which in a few left the potential's cell as it was.", "In our tests the cohesive energies of 22 transition metals missed by 0.4 eV per atom on average, and a compound carries its elements' errors in proportion.", "Our list of phases has no other structure of this formula, so none was compared.", "Its gap is called direct or indirect in the zone of the magnetic cell, which is twice as large as the crystal's primitive cell and folds its bands.", "Without a U, the gap in r²SCAN+rVV10 of a compound with moments on an open d shell can be several times too narrow.", "r²SCAN+rVV10 can choose the wrong magnetic order, or give one to a crystal that really has none."], "values": {"formation_energy_eV_per_atom": -1.121, "energy_above_hull_meV_per_atom": 14, "cohesive_energy_eV_per_atom": 3.7, "band_gap_eV": 2.37, "gap_is_direct": false, "least_direct_gap_eV": 2.43, "density_g_per_cm3": 4.14, "volume_Å3_per_atom": 33.37, "magnetic_order": "antiferromagnetic", "kind_of_order_is_decided_in_this_method": true, "net_moment_μB_per_formula_unit": 0.0, "dimensions_of_bonding": 3, "is_polar": false, "nearest_neighbours_Å": {"Si–Se": 2.29, "Mn–Se": 2.51, "Cs–Se": 3.63}, "neighbours": {"Cs": "8 Se at 3.63 to 3.92 Å", "Mn": "4 Se at 2.51 Å [MnSe₄ tetrahedron, angles 95 to 118°]", "Si": "4 Se at 2.29 Å [SiSe₄ tetrahedron]", "Se": "1 Si at 2.29 Å, 1 Mn at 2.51 Å (Si–Se–Mn 79°) and 4 Cs at 3.63 to 3.92 Å"}, "shortest_distances_of_other_pairs_Å": {"Mn–Si": 3.05}, "lowest_mixture_of_other_formulas": [{"formula": "Cs2Mn3Se4", "space_group": "Ibam", "share_of_atoms": 0.375, "formation_energy_eV_per_atom": -1.233, "structure_is_from": "the Materials Project"}, {"formula": "Cs2Si2Se5", "space_group": "C2/c", "share_of_atoms": 0.375, "formation_energy_eV_per_atom": -1.002, "structure_is_from": "the Materials Project"}, {"formula": "Cs2SiSe3", "space_group": "C2/m", "share_of_atoms": 0.25, "formation_energy_eV_per_atom": -1.188, "structure_is_by_analogy": true}], "energy_above_that_mixture_meV_per_atom": 14}, "structure": {"origin_choice": 2, "cell": {"a": 6.105, "b": 13.837, "c": 25.278}, "sites": [["Cs", "16g", 0.125, 0.125, 0.3025], ["Mn", "8a", 0.125, 0.125, 0.125], ["Si", "8b", 0.125, 0.125, 0.625], ["Se", "32h", 0.0957, 0.2808, 0.8232]], "relaxed_in": "r²SCAN+rVV10", "before_relaxation": {"source": "a calculated one from the Alexandria database", "space_group": "Fddd", "origin_choice": 2, "cell": {"a": 6.146, "b": 14.545, "c": 25.952}, "sites": [["Cs", "16g", 0.125, 0.125, 0.3037], ["Mn", "8a", 0.125, 0.125, 0.125], ["Si", "8b", 0.125, 0.125, 0.625], ["Se", "32h", 0.0964, 0.2836, 0.8247]]}}, "notes_on_the_results": {"notes": ["Through its 4 Se, Mn shares edges with 2 Si. Through its 4 Se, Si shares edges with 2 Mn. That count leaves out Cs.", "The formation energy is relative to bcc Cs, antiferromagnetic δ-Mn (lower in r²SCAN+rVV10 than its usual form), diamond Si and trigonal Se.", "The relaxed crystal is itself among the listed phases, one from Alexandria."], "on_the_method": {"known_error": "On compounds with a large volume per atom in our tests, it missed measured formation enthalpies by 0.06 eV per atom and volumes by 1.7% on average. Its competing phases and elements may have used any of our builds. Put on one zero, their energies agreed within 0.13 meV per atom in nine of ten, but about one magnetic run in fifty ended in another state."}}, "run_times": {"relaxation_and_ground_state": ["The learned potential PET-OMat, first guess at the structure, which DFT may not use (16 atoms): 12 s on 4 vCPUs (AMD EPYC).", "r²SCAN+rVV10 single point, 4 runs (16 atoms, spin-polarised): from 24 s to 30 s (both of those: 20 k-points, light settings) on 4 vCPUs (Intel Xeon), summing to 1.8 min.", "r²SCAN+rVV10 single point, 6 runs (spin-polarised): from 9 s (32 atoms, 10 k-points, light settings) to 51 s (32 atoms, 48 k-points) on 16 vCPUs, summing to 2.3 min.", "r²SCAN+rVV10 relaxation (16 atoms, 20 k-points, spin-polarised, 6 steps): 22 s on 16 vCPUs (Intel Xeon).", "r²SCAN+rVV10 single point with band energies, 2 runs (32 atoms, 48 k-points, spin-polarised): 2.2 min (bands at 29 k-points) and 2.8 min (bands at 82 k-points) on 16 vCPUs (Intel Xeon).", "Together these used 2.2 vCPU-hours."]}}